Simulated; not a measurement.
{"formula": "MgFeGeO4", "space_group": "Imma", "property": "lattice thermal conductivity", "of": {"temperature_K": 300}, "method": {"name": "the phonons' Boltzmann equation with three-phonon, four-phonon and isotope scattering but none by spins, and wave-like tunnelling between branches, on forces from r²SCAN+U", "program": "The DFT code, phono3py 4.13 and FourPhonon 1.3, with our own scripts for the force constants", "known_error": "In our test of r²SCAN near 300 K on 44 crystals that are bonded in three dimensions, it lay typically 13% above single crystals' measured values and 50% above polycrystals', and one in ten was off by a factor of 2. None of those was a metal or a magnet, or held hydrogen."}, "notes": ["The conductivity is a mean over directions, for the perfect lattice as it is at 0 K, whether or not that survives to this temperature.", "The force constants were fitted to the forces in 50 randomly displaced supercells, with Born charges found by perturbation theory with PBEsol+U, on the crystal as relaxed in that, with a U of 3.5 eV on Fe.", "The forces are those of the antiferromagnetic state that was calculated, at 0 K. Heat that the spins carry is left out, and so is their scattering of phonons. That scattering would lower the lattice's part, above all where the spins are disordered. In our test at 300 K, MnF₂, MnO and MnTe, and NiO and Fe₂O₃ with a U, came out at 0.7 to 1.4 times their measured conductivities, but Cr₂O₃ at 3.4 times.", "The strongest bonds set the cubic forces' share, which says little of a loosely held atom.", "The carriers' medians are weighted by the heat that each mode carries, and that of the free path needn't be the product of the other two. These medians follow whichever modes still carry the heat, so more scattering can raise them.", "Branches are counted from the lowest at each wavevector.", "The phonons' mesh has 630 wavevectors, and a listed mode's share of the heat is that of all its equivalent wavevectors together. The modes nearest Γ also stand for the longer waves that the mesh misses, so their shares, and those of the lowest frequencies, depend on the mesh.", "Tunnelling between branches is in the conductivity, and is left out of the shares of the heat and of the medians.", "The crystal is taken as perfectly ordered, and any mixing of its elements on one kind of site, as in a solid solution, would usually lower the conductivity, and greatly if their masses differ widely.", "An element's sites are numbered in the order in which the structure lists them.", "The heat capacity and the diffusivity too are the vibrations' alone.", "Wavevectors q are in the reciprocal axes of the conventional cell.", "The remaining notes are on the crystal's structure and ground state.", "In our tests on oxides, the gap in r²SCAN with a U missed measured ones by 0.5 eV on average, and was about as often too wide as too narrow.", "r²SCAN+U can choose the wrong magnetic order, or give one to a crystal that really has none."], "values": {"conductivity_W_per_m_K": 20, "conductivity_by_axis_W_per_m_K": {"a": 20, "b": 22, "c": 20}, "isotopically_pure_conductivity_W_per_m_K": 21, "conductivity_in_100_nm_grains_W_per_m_K": 11, "conductivity_by_axis_within_one_100_nm_grain_W_per_m_K": {"a": 10, "b": 12, "c": 9.9}, "frequency_below_which_heat_is_carried_in_100_nm_grains_cm-1": {"50%": 122, "90%": 281}, "percent_of_heat_by_the_lowest_three_branches_in_100_nm_grains": 69, "lattice_thermal_diffusivity_mm2_per_s": 6.9, "isochoric_heat_capacity_MJ_per_m3_K": 2.96, "heat_carriers": {"median_free_path_nm": 96, "median_speed_km_per_s": 4.0, "median_lifetime_ps": 19, "percent_of_heat_capacity_that_carries_half_the_heat": 0.73}, "frequency_below_which_heat_is_carried_cm-1": {"50%": 88, "90%": 208}, "percent_of_heat_by_frequency_cm-1": {"0 to 50": 23, "50 to 100": 36, "100 to 150": 23, "150 to 200": 8, "200 to 250": 4, "250 to 300": 3, "over 300": 4}, "percent_of_heat_by_branch": {"1": 21, "2": 37, "3": 24, "4": 2, "5": 1, "6": 1, "7 to 42": 13}, "modes_that_carry_the_most_heat": [{"branch": 2, "at": "q = (1/9, 1/7, 1/5)", "equivalent_wavevectors": 8, "frequency_cm-1": 58, "speed_km_per_s": 4.3, "lifetime_ps": 64, "percent_of_heat": 3.1}, {"branch": 3, "at": "q = (1/9, 0, 0)", "equivalent_wavevectors": 2, "frequency_cm-1": 49, "speed_km_per_s": 7.6, "lifetime_ps": 80, "percent_of_heat": 3.0}, {"branch": 3, "at": "q = (0, 1/7, 1/5)", "equivalent_wavevectors": 4, "frequency_cm-1": 88, "speed_km_per_s": 7.6, "lifetime_ps": 34, "percent_of_heat": 2.9}, {"branch": 2, "at": "q = (1/9, 0, 0)", "equivalent_wavevectors": 2, "frequency_cm-1": 28, "speed_km_per_s": 4.4, "lifetime_ps": 210, "percent_of_heat": 2.8}, {"branch": 3, "at": "q = (0, 1/7, 0)", "equivalent_wavevectors": 2, "frequency_cm-1": 63, "speed_km_per_s": 7.7, "lifetime_ps": 49, "percent_of_heat": 2.7}, {"branch": 1, "at": "q = (0, 0, 1/5)", "equivalent_wavevectors": 2, "frequency_cm-1": 34, "speed_km_per_s": 4.2, "lifetime_ps": 170, "percent_of_heat": 2.7}, {"branch": 2, "at": "q = (1/9, 1/7, 0)", "equivalent_wavevectors": 4, "frequency_cm-1": 45, "speed_km_per_s": 4.4, "lifetime_ps": 91, "percent_of_heat": 2.5}, {"branch": 2, "at": "q = (0, 0, 1/5)", "equivalent_wavevectors": 2, "frequency_cm-1": 36, "speed_km_per_s": 4.4, "lifetime_ps": 140, "percent_of_heat": 2.4}], "heat_capacity_weighted_anharmonic_linewidth_percent_of_frequency": 1.3, "cubic_forces_at_classical_thermal_displacements_percent_of_harmonic": 17, "four_phonon_percent_of_heat_carrying_phonons_scattering": 3, "tunnelling_percent_of_conductivity": 2}, "structure": {"cell": {"a": 5.823, "b": 5.966, "c": 8.368}, "sites": [["Mg", "4a", 0, 0, 0], ["Fe", "4c", 0.25, 0.25, 0.25], ["Ge", "4e", 0, 0.25, 0.6248], ["O", "8h", 0, 0.0079, 0.7492], ["O", "8i", 0.2498, 0.25, 0.9971]], "relaxed_in": "r²SCAN+U (U = 2.5 eV on Fe)", "starting_structure": "a calculated one from the Alexandria database"}, "ground_state": {"method": "r²SCAN+U", "program": "dft", "energy_above_hull_meV_per_atom": 0, "magnetic_order": "antiferromagnetic"}, "notes_on_the_results": {"notes": ["The conductivity would be 3% higher without four-phonon scattering, and unchanged in the relaxation-time approximation.", "Our own correction for the longest sound waves, which phono3py's mesh samples poorly, gives 14% of the conductivity.", "The grains' walls are taken to scatter every phonon. The conductivity in grains includes 0.50 W/(m K) of tunnelling, which was calculated again with the walls' scattering added to the modes' widths. The values by axis within one grain include tunnelling.", "By the fitted force constants, the lowest optical mode at Γ is 167 cm⁻¹, with 78% of its kinetic energy on Fe, 12% on Mg and 10% on O (10% on O2); and the lowest mode of the waves that double the cell, at q = (1/2, 0, 1/2), is 119 cm⁻¹, moving the atoms mostly along b, with 41% of its kinetic energy on Fe, 40% on Ge and 19% on O (16% on O1). A mode can be low because its atoms are heavy, so these shares needn't show which atom is held most loosely.", "A separate calculation of its harmonic spectrum, by frozen waves, found no imaginary mode at its own wavevectors."]}, "run_times": {"this_property": ["Drawing of randomly displaced supercells: 2 s on 4 vCPUs (AMD EPYC).", "r²SCAN+U single point, 54 runs (spin-polarised): from 23 s (112 atoms, 2 k-points) to 2.6 min (140 atoms, 6 k-points) on 16 vCPUs (AMD EPYC), summing to 62 min.", "PBEsol+U single point, 2 runs (28 atoms, 36 k-points, spin-polarised): 18 to 21 s each on 4 vCPUs (AMD EPYC).", "PBEsol+U single point (28 atoms, 150 k-points, spin-polarised): 12 s on 16 vCPUs (AMD EPYC).", "PBEsol+U search for the lowest filling of the orbitals (28 atoms, 8 k-points, spin-polarised, light settings): 32 s on 4 vCPUs (AMD EPYC).", "PBEsol+U relaxation (28 atoms, 36 k-points, spin-polarised, 6 steps): 15 s on 16 vCPUs (AMD EPYC).", "PBEsol+U single point with band energies, 2 runs (28 atoms, 150 k-points, spin-polarised): 13 s (bands at 4 k-points) and 26 s (bands at 72 k-points) on 16 vCPUs (AMD EPYC).", "PBEsol+U DFPT permittivity and Born charges with their ground state (28 atoms, 72 k-points, further k-points of its own for the field's response, spin-polarised): 1.9 min on 16 vCPUs (AMD EPYC).", "phono3py and FourPhonon, phonon Boltzmann transport with three-phonon scattering and randomly sampled four-phonon processes, after a fit of force constants to given forces (14 atoms, 630 three-phonon q-points): 5.1 min on 16 vCPUs (AMD EPYC).", "Together these used 19 vCPU-hours."]}}